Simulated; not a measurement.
{"series": "A free film of a compound in the phase rock salt (Fm-3m) with (110) faces, 10 layers of cations thick, at its crystal's own lattice, bare", "what_changes": "the compound", "about": "These values are gathered from the members' own records, and the series may have further members that aren't given here. A pair of members is compared in the methods that have both. The methods disagree on it if two put it in opposite orders, each by more than any stated margin, and it's otherwise too close to tell if one is within that margin. Signs are counted likewise. A percentage is null where the mean size is within the margin. Agreement between methods doesn't show that they're right.", "quantities": [{"quantity": "the mean surface energy of its two faces, in J/m²", "methods_and_checks": ["Single points, in VASP unless another code is named, on r²SCAN+rVV10 structures that the learned potential PET-MAD searched, at 0 K with static nuclei. One-shot HSE06 is HSE06's energy and levels on r²SCAN+rVV10's orbitals, without self-consistency. r²SCAN+rVV10's bare surface energies, as means over Wulff shapes, against 17 measured on oxides, nearly all by calorimetry on powders: 28% off on average (our mark is 25%), and 7 are too large in size; the changes between them are 79% off (mark 50%), and 37 of 49 go the right way. This missed our marks. The measurements disagree too: monoclinic ZrO2 has 3.45 J/m² by its heat of solution (Radha et al., 2009), and 1.93 by that of adsorbing water (Drazin and Castro, 2015). r²SCAN+rVV10's shifts of the outer atoms, against 18 from diffraction on TiO2, Al2O3, MgO and ZnO: 64% off on average (our mark is 40%), and 12 are too large in size; 16 of 18 have the right sign. This missed our marks. A search with twice the effort, from another seed, found a lower form, by over 0.02 J/m², in 0 of 40 bare films that keep their phase. The largest gain was 0.00 J/m², or 0% of their mean surface energy. The records give the forms so found, but a film with no such start may have missed as much."], "members": [{"member": "AlN", "r²SCAN+rVV10": 3.817, "r²SCAN": 3.549, "PBEsol": 3.426, "LDA": 3.592, "one-shot HSE06": 3.528, "HSE06": 3.52}, {"member": "GaN", "note": "A film that we count as having left this phase is 1.18 J/m² lower in r²SCAN+rVV10. Any faces with which it leaves its phase are passed over, so its faces needn't be those that it has at other thicknesses.", "r²SCAN+rVV10": 2.362, "r²SCAN": 2.048, "PBEsol": 1.921, "LDA": 2.103, "one-shot HSE06": 2.073}, {"member": "ZnO", "r²SCAN+rVV10": 2.019, "r²SCAN": 1.758, "PBEsol": 1.609, "LDA": 1.827, "one-shot HSE06": 1.634}, {"member": "MgO", "r²SCAN+rVV10": 2.704, "r²SCAN": 2.518, "PBEsol": 2.365, "LDA": 2.55, "one-shot HSE06": 2.41, "PBEsol in Quantum ESPRESSO": 2.343}], "agreement": {"margin": 0.02, "all methods": {"on_each_member's_sign": {"agree": 4, "disagree": 0}, "on_each_pair's_order": {"agree": 6, "disagree": 0}}, "r²SCAN against r²SCAN+rVV10": {"on_each_member's_sign": {"agree": 4, "disagree": 0}, "on_each_pair's_order": {"agree": 6, "disagree": 0}, "mean_difference": -0.257, "mean_absolute_difference_as_percent_of_the_mean_size": 9.4, "mean_absolute_difference_in_changes_between_members_as_percent_of_their_mean_size": 6.8}, "PBEsol against r²SCAN+rVV10": {"on_each_member's_sign": {"agree": 4, "disagree": 0}, "on_each_pair's_order": {"agree": 6, "disagree": 0}, "mean_difference": -0.395, "mean_absolute_difference_as_percent_of_the_mean_size": 14.5, "mean_absolute_difference_in_changes_between_members_as_percent_of_their_mean_size": 5.7}, "LDA against r²SCAN+rVV10": {"on_each_member's_sign": {"agree": 4, "disagree": 0}, "on_each_pair's_order": {"agree": 6, "disagree": 0}, "mean_difference": -0.208, "mean_absolute_difference_as_percent_of_the_mean_size": 7.6, "mean_absolute_difference_in_changes_between_members_as_percent_of_their_mean_size": 6.1}, "one-shot HSE06 against r²SCAN+rVV10": {"on_each_member's_sign": {"agree": 4, "disagree": 0}, "on_each_pair's_order": {"agree": 6, "disagree": 0}, "mean_difference": -0.314, "mean_absolute_difference_as_percent_of_the_mean_size": 11.5, "mean_absolute_difference_in_changes_between_members_as_percent_of_their_mean_size": 5.1}}}, {"quantity": "the film's energy over the compound's usual crystal, in meV per cation", "methods_and_checks": ["Single points, in VASP unless another code is named, on r²SCAN+rVV10 structures that the learned potential PET-MAD searched, at 0 K with static nuclei. One-shot HSE06 is HSE06's energy and levels on r²SCAN+rVV10's orbitals, without self-consistency. r²SCAN+rVV10's bare surface energies, as means over Wulff shapes, against 17 measured on oxides, nearly all by calorimetry on powders: 28% off on average (our mark is 25%), and 7 are too large in size; the changes between them are 79% off (mark 50%), and 37 of 49 go the right way. This missed our marks. The measurements disagree too: monoclinic ZrO2 has 3.45 J/m² by its heat of solution (Radha et al., 2009), and 1.93 by that of adsorbing water (Drazin and Castro, 2015). r²SCAN+rVV10's shifts of the outer atoms, against 18 from diffraction on TiO2, Al2O3, MgO and ZnO: 64% off on average (our mark is 40%), and 12 are too large in size; 16 of 18 have the right sign. This missed our marks. A search with twice the effort, from another seed, found a lower form, by over 0.02 J/m², in 0 of 40 bare films that keep their phase. The largest gain was 0.00 J/m², or 0% of their mean surface energy. The records give the forms so found, but a film with no such start may have missed as much."], "members": [{"member": "AlN", "r²SCAN+rVV10": 836.2, "r²SCAN": 839.7, "PBEsol": 698.2, "LDA": 702.9, "one-shot HSE06": 820.1, "HSE06": 817.9}, {"member": "GaN", "note": "A film that we count as having left this phase is 1.18 J/m² lower in r²SCAN+rVV10. Any faces with which it leaves its phase are passed over, so its faces needn't be those that it has at other thicknesses.", "r²SCAN+rVV10": 1238.7, "r²SCAN": 1251.0, "PBEsol": 1174.8, "LDA": 1202.7, "one-shot HSE06": 1297.2}, {"member": "ZnO", "r²SCAN+rVV10": 471.3, "r²SCAN": 484.9, "PBEsol": 484.1, "LDA": 509.3, "one-shot HSE06": 518.3}, {"member": "MgO", "r²SCAN+rVV10": 418.4, "r²SCAN": 389.7, "PBEsol": 365.9, "LDA": 394.6, "one-shot HSE06": 372.9}], "agreement": {"margin": 3.0, "all methods": {"on_each_member's_sign": {"agree": 4, "disagree": 0}, "on_each_pair's_order": {"agree": 6, "disagree": 0}}, "r²SCAN against r²SCAN+rVV10": {"on_each_member's_sign": {"agree": 4, "disagree": 0}, "on_each_pair's_order": {"agree": 6, "disagree": 0}, "mean_difference": 0.175, "mean_absolute_difference_as_percent_of_the_mean_size": 2.0, "mean_absolute_difference_in_changes_between_members_as_percent_of_their_mean_size": 4.8}, "PBEsol against r²SCAN+rVV10": {"on_each_member's_sign": {"agree": 4, "disagree": 0}, "on_each_pair's_order": {"agree": 6, "disagree": 0}, "mean_difference": -60.4, "mean_absolute_difference_as_percent_of_the_mean_size": 9.0, "mean_absolute_difference_in_changes_between_members_as_percent_of_their_mean_size": 16.4}, "LDA against r²SCAN+rVV10": {"on_each_member's_sign": {"agree": 4, "disagree": 0}, "on_each_pair's_order": {"agree": 6, "disagree": 0}, "mean_difference": -38.8, "mean_absolute_difference_as_percent_of_the_mean_size": 7.8, "mean_absolute_difference_in_changes_between_members_as_percent_of_their_mean_size": 18.6}, "one-shot HSE06 against r²SCAN+rVV10": {"on_each_member's_sign": {"agree": 4, "disagree": 0}, "on_each_pair's_order": {"agree": 6, "disagree": 0}, "mean_difference": 11.0, "mean_absolute_difference_as_percent_of_the_mean_size": 5.6, "mean_absolute_difference_in_changes_between_members_as_percent_of_their_mean_size": 13.3}}}, {"quantity": "the film's gap, in eV", "methods_and_checks": ["Single points, in VASP unless another code is named, on r²SCAN+rVV10 structures that the learned potential PET-MAD searched, at 0 K with static nuclei. One-shot HSE06 is HSE06's energy and levels on r²SCAN+rVV10's orbitals, without self-consistency. The crystals' ionisation energies in HSE06, one-shot or self-consistent, against 9 from photoemission on oxides and GaN: 7% off on average (our mark is 10%), and 3 are too large in size; the changes between them are 71% off (mark 50%), and 24 of 27 go the right way. This missed our marks. A search with twice the effort, from another seed, found a lower form, by over 0.02 J/m², in 0 of 40 bare films that keep their phase. The largest gain was 0.00 J/m², or 0% of their mean surface energy. The records give the forms so found, but a film with no such start may have missed as much. One-shot gaps are wider than self-consistent ones by 10% in TiO2, 32% in CeO2, and within 5% of them in our other compounds that had both."], "members": [{"member": "AlN", "r²SCAN+rVV10": 1.6, "one-shot HSE06": 2.42, "HSE06": 2.4}, {"member": "GaN", "note": "A film that we count as having left this phase is 1.18 J/m² lower in r²SCAN+rVV10. Any faces with which it leaves its phase are passed over, so its faces needn't be those that it has at other thicknesses.", "r²SCAN+rVV10": 0.37, "one-shot HSE06": 1.16}, {"member": "ZnO", "r²SCAN+rVV10": 0.57, "one-shot HSE06": 1.81}, {"member": "MgO", "r²SCAN+rVV10": 2.66, "one-shot HSE06": 3.59}], "agreement": {"margin": 0.05, "all methods": {"on_each_member's_sign": {"agree": 4, "disagree": 0}, "on_each_pair's_order": {"agree": 6, "disagree": 0}}, "one-shot HSE06 against r²SCAN+rVV10": {"on_each_member's_sign": {"agree": 4, "disagree": 0}, "on_each_pair's_order": {"agree": 6, "disagree": 0}, "mean_difference": 0.945, "mean_absolute_difference_as_percent_of_the_mean_size": 72.7, "mean_absolute_difference_in_changes_between_members_as_percent_of_their_mean_size": 18.5}}}, {"quantity": "the crystal's ionisation energy through the film's faces, as their mean, in eV", "methods_and_checks": ["Single points, in VASP unless another code is named, on r²SCAN+rVV10 structures that the learned potential PET-MAD searched, at 0 K with static nuclei. One-shot HSE06 is HSE06's energy and levels on r²SCAN+rVV10's orbitals, without self-consistency. The crystals' ionisation energies in HSE06, one-shot or self-consistent, against 9 from photoemission on oxides and GaN: 7% off on average (our mark is 10%), and 3 are too large in size; the changes between them are 71% off (mark 50%), and 24 of 27 go the right way. This missed our marks. A search with twice the effort, from another seed, found a lower form, by over 0.02 J/m², in 0 of 40 bare films that keep their phase. The largest gain was 0.00 J/m², or 0% of their mean surface energy. The records give the forms so found, but a film with no such start may have missed as much. One-shot gaps are wider than self-consistent ones by 10% in TiO2, 32% in CeO2, and within 5% of them in our other compounds that had both."], "members": [{"member": "AlN", "r²SCAN+rVV10": 5.51, "one-shot HSE06": 6.07, "HSE06": 5.82}, {"member": "GaN", "note": "A film that we count as having left this phase is 1.18 J/m² lower in r²SCAN+rVV10. Any faces with which it leaves its phase are passed over, so its faces needn't be those that it has at other thicknesses.", "r²SCAN+rVV10": 5.28, "one-shot HSE06": 5.76}, {"member": "ZnO", "r²SCAN+rVV10": 5.61, "one-shot HSE06": 6.62}, {"member": "MgO", "r²SCAN+rVV10": 5.81, "one-shot HSE06": 6.59}], "agreement": {"margin": 0.05, "all methods": {"on_each_member's_sign": {"agree": 4, "disagree": 0}, "on_each_pair's_order": {"agree": 5, "disagree": 0, "too_close_to_tell": 1}}, "one-shot HSE06 against r²SCAN+rVV10": {"on_each_member's_sign": {"agree": 4, "disagree": 0}, "on_each_pair's_order": {"agree": 5, "disagree": 0, "too_close_to_tell": 1}, "mean_difference": 0.708, "mean_absolute_difference_as_percent_of_the_mean_size": 12.7, "mean_absolute_difference_in_changes_between_members_as_percent_of_their_mean_size": 107.1}}}, {"quantity": "the mean surface stress, in N/m", "methods_and_checks": ["Single points, in VASP unless another code is named, on r²SCAN+rVV10 structures that the learned potential PET-MAD searched, at 0 K with static nuclei. One-shot HSE06 is HSE06's energy and levels on r²SCAN+rVV10's orbitals, without self-consistency. It hasn't been checked against measurements. A search with twice the effort, from another seed, found a lower form, by over 0.02 J/m², in 0 of 40 bare films that keep their phase. The largest gain was 0.00 J/m², or 0% of their mean surface energy. The records give the forms so found, but a film with no such start may have missed as much."], "members": [{"member": "AlN", "r²SCAN+rVV10": 1.18}, {"member": "GaN", "note": "A film that we count as having left this phase is 1.18 J/m² lower in r²SCAN+rVV10. Any faces with which it leaves its phase are passed over, so its faces needn't be those that it has at other thicknesses.", "r²SCAN+rVV10": 1.13}, {"member": "ZnO", "r²SCAN+rVV10": 2.17}, {"member": "MgO", "r²SCAN+rVV10": 1.12}]}]}